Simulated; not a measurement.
{"formula": "Mn3Ni", "space_group": "Fm-3m", "property": "relaxed structure and formation energy", "method": {"name": "r²SCAN", "program": "dft", "known_error": "On magnetic metals in our tests, it missed measured formation enthalpies by 0.08 eV per atom and volumes by 2% on average. Its competing phases and elements may have used any of our builds. Put on one zero, their energies agreed within 0.13 meV per atom in nine of ten, but about one magnetic run in fifty ended in another state."}, "notes": ["A learned potential took the relaxation's first steps, and DFT finished it. No distortion of lower symmetry was looked for, except any that an order of spins or orbitals brings, so the crystal may be unstable against one.", "The hull is built from a list of measured and predicted phases of these elements, in the same method. Most of those were relaxed by a learned potential and then loosely by DFT, which in a few left the potential's cell as it was.", "In our tests the cohesive energies of 22 transition metals missed by 0.4 eV per atom on average, and a compound carries its elements' errors in proportion.", "The states at the Fermi level are averaged over about 0.1 eV.", "A label such as Mn1 counts that element's sites, in the structure's order.", "The formation energy is relative to antiferromagnetic δ-Mn (lower in r²SCAN than its usual form) and ferromagnetic fcc Ni.", "r²SCAN can give a metal moments that are too large, or that the real one lacks, and can choose the wrong order.", "r²SCAN's large moments on Mn made several metals' volumes over 5% too large in our tests."], "caution": "Some of these results are doubtful; see the notes after them.", "values": {"formation_energy_eV_per_atom": -0.119, "energy_above_hull_meV_per_atom": 28, "cohesive_energy_eV_per_atom": 3.7, "band_gap_eV": 0.0, "states_at_fermi_level_per_eV_per_atom": 0.69, "unenhanced_sommerfeld_coefficient_mJ_per_K2_per_mol_of_atoms": 1.62, "density_g_per_cm3": 6.99, "volume_Å3_per_atom": 13.28, "magnetic_order": "ferrimagnetic", "kind_of_order_is_decided_in_this_method": true, "net_moment_μB_per_formula_unit": 4.67, "dimensions_of_bonding": 3, "is_polar": false, "nearest_neighbours_Å": {"Mn–Mn": 2.58, "Mn–Ni": 2.58}, "neighbours": {"Mn1": "8 Mn at 2.58 Å and 6 Ni at 2.98 Å", "Mn2": "4 Ni at 2.58 Å and 10 Mn (4 at 2.58 and 6 at 2.98 Å)", "Ni": "14 Mn (8 at 2.58 and 6 at 2.98 Å)"}, "lowest_mixture_of_other_formulas": [{"formula": "Mn3Ni2", "space_group": "P4/mmm", "share_of_atoms": 0.625, "formation_energy_eV_per_atom": -0.235, "structure_is_by_analogy": true}, {"formula": "Mn", "share_of_atoms": 0.375}], "energy_above_that_mixture_meV_per_atom": 28}, "structure": {"cell": {"a": 5.967}, "sites": [["Mn", "4a", 0, 0, 0], ["Mn", "8c", 0.25, 0.25, 0.25], ["Ni", "4b", 0.5, 0.5, 0.5]], "relaxed_in": "r²SCAN", "before_relaxation": {"source": "a calculated one from the Alexandria database", "space_group": "I4/mmm", "cell": {"a": 3.601, "c": 7.123}, "sites": [["Mn", "2a", 0, 0, 0], ["Mn", "4d", 0, 0.5, 0.25], ["Ni", "2b", 0, 0, 0.5]]}}, "notes_on_the_results": {"notes": ["The crystal's relaxation moved far from the starting structure.", "The crystal's relaxation began in space group I4/mmm with 4 atoms in the primitive cell, and ended within 0.03 Å of the higher symmetry of space group Fm-3m.", "Another structure of this formula, one built by analogy with a form of Mn₃Fe, in space group P4/mmm, lies 21 meV per atom below the crystal. That structure has a formation energy of −0.140 eV per atom and 13.5 Å³ per atom, and is listed with 4 atoms in its primitive cell. On its own mesh of k-points, that structure's gap is zero in r²SCAN."]}, "run_times": {"relaxation_and_ground_state": ["The learned potential PET-OMat, first guess at the structure, which DFT may not use (4 atoms): 12 s on 4 vCPUs (AMD EPYC).", "r²SCAN single point, 15 runs (spin-polarised): from 6 s (4 atoms, 200 k-points) to 23 s (8 atoms, 432 k-points, light settings) on 4 vCPUs (AMD EPYC), summing to 2.9 min.", "r²SCAN relaxation, 3 runs (4 atoms, spin-polarised): from 17 s (9×9×9 k-mesh, 5 steps) to 37 s (864 k-points, 12 steps) on 4 vCPUs (AMD EPYC), summing to 73 s.", "r²SCAN relaxation, 4 runs (spin-polarised): from 10 s (4 atoms, 16×16×16 k-mesh, 4 steps) to 20 s (8 atoms, 360 k-points, 12 steps) on 16 vCPUs (AMD EPYC), summing to 59 s.", "r²SCAN single point with band energies (4 atoms, 16×16×16 k-mesh, bands at 145 k-points, spin-polarised): 17 s on 4 vCPUs (AMD EPYC).", "Together these used 34 vCPU-minutes."]}}